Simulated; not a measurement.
{"material": "amorphous Al₀.₆Ge₀.₄O₁.₇ on Si", "family": "amorphous insulators on silicon, germanium and other cubic channels", "design": {"channel": "Si", "host": "Al", "guest": "Ge", "share": 0.4, "nitrogen": 0}, "what": "one periodic stack of amorphous Al₀.₆Ge₀.₄O₁.₇ and Si(001), with two interfaces", "formula": "Al30Ge20O101Si88", "method": "A stack is periodic, with two abrupt interfaces on Si(001), and has no native oxide, interlayer, hydrogen or fixed charge. The insulator has just enough extra anions to take the electrons of the faces' cut bonds. The insulator was melted and quenched between the faces by the learned potential PET-MAD, with every mass set to 25 u, under restraints that keep the channel whole, its back bonds free of anions, the anions apart and the film unpolarised. Then r²SCAN relaxed it for up to about eight steps at one k-point, with the channel's inner planes held, and lined up the two sides by the potentials at their atoms. The insulator's edges are medians over 6 cells of the glass alone, which PET-MAD quenched and r²SCAN relaxed. They are from PBE0 with 1/ε∞ of exact exchange, in one snapshot of PET-MAD's zero-point and 300 K vibrations. The channel's edges are HSE06's at r²SCAN's lattice, with the valence edge raised as spin–orbit coupling raises r²SCAN's. The code is our DFT code, but for the channel's lattice and spin–orbit shift and the glass's ε∞, which are VASP's.", "check_against_measurements": {"summary": "This method failed its check, against internal photoemission from one group on 12 channels and photoemission from seven groups on silicon. Between channels, a change in the insulator's conduction edge over the channel's valence edge was 0.68 eV off (root mean square), where 0.5 was allowed and predicting no change gives 0.70. A change of insulator was 0.69 eV off for electrons, against 0.64, and 0.87 for holes, against 0.92. Without silica, both were about twice as far off as predicting no change. Against internal photoemission, the conduction edges of insulators other than silica lay 0.5 eV too low on silicon, on average, and 0.5 eV too high on germanium. Barriers for holes were 0.7 eV too high on average, and Al₂O₃'s and HfO₂'s on silicon 0.9 to 2.3 eV too high. Nine of the alloy channels weren't compared, SiGe among them. The channel's gap, which the barrier for electrons subtracts, is unchecked, as are the density, the permittivity and the bonds.", "properties": {}}, "caveats": ["The potential feels no long-range field, and it sets where the ions near the interface end up, and so the interface's dipole. Melting eight pairs again in r²SCAN moved their mean barriers by up to 0.7 eV, and the standard errors leave that out.", "A stack has a gap if r²SCAN gives it over 0.3 eV at its one k-point. The others are averaged in, and the mean is unsound if they are the majority.", "By our own rule, a cell is partly crystallised if its cations' strongest Bragg peak is over half a perfect crystal's. Glassy ones have 0.15 to 0.4 of it, and some lie between.", "The hybrid's gaps of these glasses can miss those of real films by about 2 eV either way. Silica's is 9.9 eV against a measured 8.9 (Afanas'ev and Stesmans, 2000)."], "why_null": "On silicon, melts by this potential put the conduction edges of Al₂O₃, AlN and ZrO₂ 0.9 to 1.7 eV below those from internal photoemission, so such melts' barriers are left null where the cations are mostly Al or mostly Zr.", "against_photoemission": "This very pair wasn't compared. In the check's Al₂O₃ on Si, the insulator's conduction edge over the channel's valence edge is 1.37 eV below the median of 4 series of measurements (whose values span 0.6 eV), and the barrier for holes is 1.87 eV above the median of 6 series of measurements (whose values span 1.0 eV). This design may miss by another amount.", "this_stack": {"electron_barrier_ev": null, "hole_barrier_ev": null, "r2scan_gap_at_one_k_point_ev": 0.068}, "mean_of_all_stacks": {"electron_barrier_ev": null, "hole_barrier_ev": null, "percent_with_a_gap": 0.0}, "partly_crystallised": false, "strongest_bragg_peak_of_the_cations": 0.269, "mean_atom_of_the_channel_faces": {"bonds_to_insulator_anions": 2.062, "bonds_to_insulator_cations": 0.0, "bonds_along_the_face": 0.0, "share_with_under_four_bonds": 0.0}, "largest_force_left_ev_angstrom": 0.056, "quench_ps": 14.4, "structure_from_learned_potential": {"lattice_angstrom": [[10.88, 0.0, 0.0], [0.0, 10.88, 0.0], [0.0, 0.0, 32.753]], "sites_fractional": [["Si", 0.9624, 0.9645, 0.4169], ["Si", 0.2597, 0.2323, 0.4212], ["Si", 0.9877, 0.4703, 0.4169], ["Si", 0.2679, 0.7733, 0.4124], ["Si", 0.4775, 0.9748, 0.4126], ["Si", 0.7765, 0.2666, 0.4181], ["Si", 0.5364, 0.5213, 0.4158], ["Si", 0.7535, 0.7373, 0.4169], ["Si", 0.1335, 0.3633, 0.3766], ["Si", 0.3769, 0.1231, 0.3721], ["Si", 0.1219, 0.8803, 0.3736], ["Si", 0.3777, 0.6199, 0.3756], ["Si", 0.6324, 0.3715, 0.3742], ["Si", 0.8759, 0.1219, 0.3748], ["Si", 0.6271, 0.8669, 0.3741], ["Si", 0.8824, 0.6174, 0.3745], ["Si", 0.0024, 0.2474, 0.3335], ["Si", 0.2475, 0.0023, 0.3317], ["Si", 0.0016, 0.7483, 0.3329], ["Si", 0.2492, 0.4974, 0.3341], ["Si", 0.503, 0.2505, 0.3328], ["Si", 0.7472, 0.9998, 0.3332], ["Si", 0.4983, 0.7472, 0.3325], ["Si", 0.7527, 0.4993, 0.3323], ["Si", 0.125, 0.125, 0.2907], ["Si", 0.375, 0.375, 0.2907], ["Si", 0.125, 0.625, 0.2907], ["Si", 0.375, 0.875, 0.2907], ["Si", 0.625, 0.125, 0.2907], ["Si", 0.875, 0.375, 0.2907], ["Si", 0.625, 0.625, 0.2907], ["Si", 0.875, 0.875, 0.2907], ["Si", 0.0, 0.0, 0.2491], ["Si", 0.25, 0.25, 0.2491], ["Si", 0.0, 0.5, 0.2491], ["Si", 0.25, 0.75, 0.2491], ["Si", 0.5, 0.0, 0.2491], ["Si", 0.75, 0.25, 0.2491], ["Si", 0.5, 0.5, 0.2491], ["Si", 0.75, 0.75, 0.2491], ["Si", 0.125, 0.375, 0.2076], ["Si", 0.375, 0.125, 0.2076], ["Si", 0.125, 0.875, 0.2076], ["Si", 0.375, 0.625, 0.2076], ["Si", 0.625, 0.375, 0.2076], ["Si", 0.875, 0.125, 0.2076], ["Si", 0.625, 0.875, 0.2076], ["Si", 0.875, 0.625, 0.2076], ["Si", 0.0, 0.25, 0.1661], ["Si", 0.25, 0.0, 0.1661], ["Si", 0.0, 0.75, 0.1661], ["Si", 0.25, 0.5, 0.1661], ["Si", 0.5, 0.25, 0.1661], ["Si", 0.75, 0.0, 0.1661], ["Si", 0.5, 0.75, 0.1661], ["Si", 0.75, 0.5, 0.1661], ["Si", 0.125, 0.125, 0.1246], ["Si", 0.375, 0.375, 0.1246], ["Si", 0.125, 0.625, 0.1246], ["Si", 0.375, 0.875, 0.1246], ["Si", 0.625, 0.125, 0.1246], ["Si", 0.875, 0.375, 0.1246], ["Si", 0.625, 0.625, 0.1246], ["Si", 0.875, 0.875, 0.1246], ["Si", 0.0006, 0.0008, 0.0845], ["Si", 0.247, 0.2541, 0.0849], ["Si", 0.999, 0.5052, 0.0801], ["Si", 0.2531, 0.749, 0.0806], ["Si", 0.5025, 0.9975, 0.0824], ["Si", 0.749, 0.2531, 0.0822], ["Si", 0.5007, 0.5032, 0.0814], ["Si", 0.7565, 0.747, 0.0813], ["Si", 0.1385, 0.3878, 0.0413], ["Si", 0.3673, 0.1238, 0.0457], ["Si", 0.1231, 0.8787, 0.0423], ["Si", 0.3896, 0.6371, 0.0367], ["Si", 0.6249, 0.3761, 0.0391], ["Si", 0.8854, 0.1337, 0.0437], ["Si", 0.6412, 0.8837, 0.0411], ["Si", 0.8798, 0.628, 0.0337], ["Si", 0.0301, 0.2425, 0.0033], ["Si", 0.225, 0.0257, 0.0015], ["Si", 0.9877, 0.7889, 0.9945], ["Si", 0.289, 0.4846, 0.9967], ["Si", 0.4721, 0.2588, 0.0042], ["Si", 0.783, 0.9998, 0.9992], ["Si", 0.5458, 0.7482, 0.9953], ["Si", 0.7276, 0.5163, 0.9934], ["O", 0.1991, 0.8983, 0.6653], ["O", 0.9805, 0.5142, 0.8315], ["O", 0.3899, 0.8267, 0.8039], ["O", 0.3282, 0.2961, 0.458], ["Al", 0.9693, 0.5776, 0.6578], ["Al", 0.8974, 0.2235, 0.8474], ["Al", 0.1522, 0.9186, 0.6156], ["O", 0.9789, 0.638, 0.605], ["O", 0.0836, 0.4608, 0.6505], ["O", 0.1878, 0.3839, 0.8503], ["O", 0.6304, 0.8119, 0.7607], ["Al", 0.1232, 0.3465, 0.7279], ["O", 0.7006, 0.5329, 0.8712], ["Al", 0.3556, 0.9881, 0.8271], ["O", 0.46, 0.6011, 0.5832], ["O", 0.0501, 0.5197, 0.4581], ["O", 0.9854, 0.3053, 0.9623], ["O", 0.3777, 0.4064, 0.6298], ["Ge", 0.2865, 0.9306, 0.5501], ["O", 0.2647, 0.9712, 0.9588], ["O", 0.5231, 0.7782, 0.6202], ["O", 0.0596, 0.7674, 0.9523], ["Ge", 0.1395, 0.2987, 0.5546], ["O", 0.515, 0.4448, 0.6959], ["Ge", 0.1163, 0.0695, 0.4863], ["O", 0.6415, 0.9983, 0.5956], ["O", 0.8778, 0.8894, 0.9856], ["Ge", 0.6648, 0.4291, 0.5313], ["O", 0.4093, 0.6154, 0.7475], ["O", 0.0467, 0.6851, 0.6873], ["O", 0.7702, 0.7132, 0.4673], ["O", 0.5297, 0.0456, 0.4512], ["O", 0.8936, 0.7955, 0.5403], ["O", 0.6305, 0.6273, 0.9818], ["O", 0.0413, 0.4243, 0.5533], ["Al", 0.1757, 0.2422, 0.8271], ["O", 0.5764, 0.1141, 0.5322], ["O", 0.6361, 0.6308, 0.4152], ["O", 0.7427, 0.8885, 0.6817], ["O", 0.1826, 0.2644, 0.7711], ["O", 0.6345, 0.7688, 0.5425], ["O", 0.1248, 0.1328, 0.9911], ["Al", 0.0231, 0.697, 0.9048], ["Ge", 0.0386, 0.2983, 0.6425], ["Al", 0.249, 0.4951, 0.6509], ["O", 0.8989, 0.2729, 0.7977], ["O", 0.8577, 0.8603, 0.4174], ["Al", 0.5531, 0.8199, 0.8133], ["O", 0.5385, 0.7749, 0.871], ["Ge", 0.1362, 0.5268, 0.8356], ["Al", 0.4708, 0.0746, 0.7105], ["O", 0.084, 0.1902, 0.5187], ["O", 0.7617, 0.3465, 0.7244], ["Ge", 0.1614, 0.609, 0.4844], ["O", 0.3004, 0.5404, 0.4908], ["O", 0.9524, 0.9382, 0.813], ["O", 0.2498, 0.5326, 0.9518], ["Al", 0.3716, 0.7093, 0.6117], ["Al", 0.9291, 0.4141, 0.9303], ["Al", 0.3773, 0.458, 0.5754], ["O", 0.692, 0.6039, 0.7182], ["Al", 0.7712, 0.4007, 0.6135], ["Ge", 0.8621, 0.3892, 0.7644], ["O", 0.7772, 0.1203, 0.8546], ["O", 0.6514, 0.3637, 0.6495], ["O", 0.374, 0.8727, 0.4258], ["O", 0.3484, 0.9567, 0.8811], ["Al", 0.5865, 0.9359, 0.5464], ["O", 0.5244, 0.9994, 0.8206], ["O", 0.5233, 0.8344, 0.9571], ["Ge", 0.305, 0.6109, 0.9087], ["Al", 0.6447, 0.0921, 0.4833], ["O", 0.2134, 0.6037, 0.7982], ["O", 0.9837, 0.0022, 0.465], ["O", 0.183, 0.7313, 0.45], ["O", 0.1723, 0.1219, 0.4385], ["O", 0.347, 0.0661, 0.7474], ["Ge", 0.6962, 0.4625, 0.6945], ["O", 0.32, 0.1598, 0.8244], ["O", 0.881, 0.3701, 0.4291], ["O", 0.7062, 0.9516, 0.5045], ["O", 0.9978, 0.4389, 0.7406], ["O", 0.4301, 0.5463, 0.8848], ["O", 0.0964, 0.8899, 0.8847], ["O", 0.4976, 0.2027, 0.6138], ["Ge", 0.7642, 0.7994, 0.5105], ["Ge", 0.4005, 0.4641, 0.7342], ["Ge", 0.1881, 0.757, 0.6889], ["O", 0.7421, 0.0809, 0.9613], ["Ge", 0.4916, 0.3149, 0.655], ["O", 0.898, 0.7226, 0.8691], ["O", 0.1983, 0.9679, 0.8071], ["Al", 0.3889, 0.4065, 0.4922], ["O", 0.2562, 0.4374, 0.7062], ["Ge", 0.8993, 0.7808, 0.5941], ["O", 0.7298, 0.2043, 0.4597], ["O", 0.3263, 0.7644, 0.921], ["Ge", 0.1797, 0.9841, 0.7493], ["O", 0.2896, 0.3479, 0.5427], ["O", 0.1438, 0.2488, 0.6057], ["O", 0.4959, 0.4095, 0.537], ["O", 0.5044, 0.1638, 0.9692], ["O", 0.5169, 0.9419, 0.6818], ["Al", 0.2303, 0.8965, 0.9136], ["O", 0.866, 0.3391, 0.8862], ["O", 0.7681, 0.4451, 0.9507], ["O", 0.9956, 0.8942, 0.6105], ["O", 0.9761, 0.5573, 0.9235], ["O", 0.7665, 0.4947, 0.7912], ["Al", 0.6159, 0.6703, 0.5878], ["O", 0.5839, 0.0111, 0.9011], ["Al", 0.8348, 0.5744, 0.8355], ["O", 0.237, 0.5439, 0.5952], ["O", 0.701, 0.525, 0.5812], ["O", 0.2315, 0.8014, 0.739], ["O", 0.4232, 0.3479, 0.7691], ["Al", 0.0923, 0.567, 0.5707], ["O", 0.3827, 0.3703, 0.9884], ["Ge", 0.6514, 0.0296, 0.8522], ["O", 0.7102, 0.8845, 0.8353], ["O", 0.4347, 0.9083, 0.5369], ["O", 0.0527, 0.1511, 0.8489], ["Al", 0.4743, 0.873, 0.9073], ["O", 0.1037, 0.6646, 0.5291], ["O", 0.8947, 0.2998, 0.6223], ["Al", 0.5588, 0.6166, 0.8619], ["O", 0.5813, 0.6507, 0.81], ["O", 0.0812, 0.2413, 0.6894], ["Al", 0.618, 0.1404, 0.9336], ["Al", 0.3131, 0.7098, 0.7765], ["O", 0.2053, 0.9477, 0.5038], ["O", 0.8214, 0.5103, 0.6567], ["O", 0.6205, 0.2714, 0.9043], ["Al", 0.6901, 0.6458, 0.769], ["O", 0.2945, 0.6583, 0.6603], ["O", 0.8262, 0.7021, 0.797], ["Ge", 0.6154, 0.1639, 0.582], ["Ge", 0.8583, 0.8255, 0.8291], ["Al", 0.713, 0.3931, 0.8995], ["O", 0.1655, 0.6298, 0.8794], ["O", 0.7107, 0.2911, 0.5727], ["Al", 0.3413, 0.2128, 0.7733], ["O", 0.2173, 0.0312, 0.5838], ["O", 0.7484, 0.7662, 0.6126], ["O", 0.6085, 0.0661, 0.7399], ["O", 0.2572, 0.8058, 0.5877], ["Ge", 0.6443, 0.921, 0.7215], ["Al", 0.6332, 0.8842, 0.6406], ["O", 0.5092, 0.46, 0.4584], ["O", 0.4316, 0.2155, 0.6908], ["Al", 0.0757, 0.9861, 0.8422]]}, "structure_after_r2scan": {"lattice_angstrom": [[10.88, 0.0, 0.0], [0.0, 10.88, 0.0], [0.0, 0.0, 32.753]], "sites_fractional": [["Si", 0.9576, 0.9637, 0.4173], ["Si", 0.2543, 0.2339, 0.4219], ["Si", 0.9819, 0.472, 0.4174], ["Si", 0.2635, 0.7753, 0.4133], ["Si", 0.474, 0.9741, 0.4134], ["Si", 0.7735, 0.2657, 0.4188], ["Si", 0.5321, 0.5218, 0.4164], ["Si", 0.7483, 0.7382, 0.4173], ["Si", 0.1304, 0.3659, 0.3767], ["Si", 0.374, 0.1242, 0.3727], ["Si", 0.1183, 0.881, 0.3735], ["Si", 0.3733, 0.6214, 0.3756], ["Si", 0.6293, 0.3701, 0.3746], ["Si", 0.8735, 0.1224, 0.3748], ["Si", 0.6221, 0.8697, 0.373], ["Si", 0.8788, 0.6177, 0.3739], ["Si", 0.0015, 0.2474, 0.3337], ["Si", 0.2466, 0.0017, 0.3321], ["Si", 0.0, 0.748, 0.3329], ["Si", 0.2481, 0.4973, 0.3341], ["Si", 0.5015, 0.2496, 0.333], ["Si", 0.7467, 0.9995, 0.3331], ["Si", 0.4963, 0.7458, 0.3326], ["Si", 0.7502, 0.4974, 0.3326], ["Si", 0.125, 0.125, 0.2907], ["Si", 0.375, 0.375, 0.2907], ["Si", 0.125, 0.625, 0.2907], ["Si", 0.375, 0.875, 0.2907], ["Si", 0.625, 0.125, 0.2907], ["Si", 0.875, 0.375, 0.2907], ["Si", 0.625, 0.625, 0.2907], ["Si", 0.875, 0.875, 0.2907], ["Si", 0.0, 0.0, 0.2491], ["Si", 0.25, 0.25, 0.2491], ["Si", 0.0, 0.5, 0.2491], ["Si", 0.25, 0.75, 0.2491], ["Si", 0.5, 0.0, 0.2491], ["Si", 0.75, 0.25, 0.2491], ["Si", 0.5, 0.5, 0.2491], ["Si", 0.75, 0.75, 0.2491], ["Si", 0.125, 0.375, 0.2076], ["Si", 0.375, 0.125, 0.2076], ["Si", 0.125, 0.875, 0.2076], ["Si", 0.375, 0.625, 0.2076], ["Si", 0.625, 0.375, 0.2076], ["Si", 0.875, 0.125, 0.2076], ["Si", 0.625, 0.875, 0.2076], ["Si", 0.875, 0.625, 0.2076], ["Si", 0.0, 0.25, 0.1661], ["Si", 0.25, 0.0, 0.1661], ["Si", 0.0, 0.75, 0.1661], ["Si", 0.25, 0.5, 0.1661], ["Si", 0.5, 0.25, 0.1661], ["Si", 0.75, 0.0, 0.1661], ["Si", 0.5, 0.75, 0.1661], ["Si", 0.75, 0.5, 0.1661], ["Si", 0.125, 0.125, 0.1246], ["Si", 0.375, 0.375, 0.1246], ["Si", 0.125, 0.625, 0.1246], ["Si", 0.375, 0.875, 0.1246], ["Si", 0.625, 0.125, 0.1246], ["Si", 0.875, 0.375, 0.1246], ["Si", 0.625, 0.625, 0.1246], ["Si", 0.875, 0.875, 0.1246], ["Si", 0.0001, 0.9996, 0.0846], ["Si", 0.2452, 0.2547, 0.0849], ["Si", 0.9975, 0.5055, 0.0804], ["Si", 0.2516, 0.7491, 0.0811], ["Si", 0.5013, 0.9978, 0.0829], ["Si", 0.7477, 0.2529, 0.0829], ["Si", 0.4995, 0.503, 0.0819], ["Si", 0.7542, 0.7474, 0.0812], ["Si", 0.1328, 0.3858, 0.0414], ["Si", 0.3637, 0.1201, 0.0468], ["Si", 0.1206, 0.8751, 0.0425], ["Si", 0.3849, 0.6347, 0.0379], ["Si", 0.6212, 0.3731, 0.0405], ["Si", 0.8803, 0.1308, 0.0451], ["Si", 0.6352, 0.8824, 0.0414], ["Si", 0.8749, 0.6252, 0.034], ["Si", 0.024, 0.237, 0.0047], ["Si", 0.2223, 0.0229, 0.0022], ["Si", 0.9806, 0.7865, 0.9955], ["Si", 0.2847, 0.4819, 0.9982], ["Si", 0.4679, 0.2569, 0.0056], ["Si", 0.7772, 0.9987, 0.0001], ["Si", 0.538, 0.7438, 0.9964], ["Si", 0.7196, 0.5124, 0.9946], ["O", 0.1811, 0.9005, 0.6656], ["O", 0.9653, 0.5033, 0.8355], ["O", 0.3786, 0.8277, 0.8036], ["O", 0.3244, 0.2944, 0.4589], ["Al", 0.9547, 0.5788, 0.6579], ["Al", 0.8824, 0.2204, 0.8475], ["Al", 0.1359, 0.9216, 0.6157], ["O", 0.9665, 0.6398, 0.6054], ["O", 0.0686, 0.4622, 0.6513], ["O", 0.1843, 0.3873, 0.848], ["O", 0.6228, 0.813, 0.762], ["Al", 0.1087, 0.344, 0.728], ["O", 0.6862, 0.5284, 0.8716], ["Al", 0.3456, 0.9877, 0.8273], ["O", 0.445, 0.6029, 0.584], ["O", 0.0404, 0.5242, 0.4587], ["O", 0.9698, 0.2909, 0.9636], ["O", 0.3615, 0.4078, 0.6301], ["Ge", 0.2737, 0.935, 0.5511], ["O", 0.261, 0.9693, 0.9593], ["O", 0.509, 0.7803, 0.6206], ["O", 0.0473, 0.7631, 0.9525], ["Ge", 0.1242, 0.3038, 0.554], ["O", 0.4989, 0.4463, 0.696], ["Ge", 0.1078, 0.074, 0.4862], ["O", 0.6289, 0.0014, 0.5967], ["O", 0.8723, 0.8884, 0.9875], ["Ge", 0.6525, 0.4312, 0.532], ["O", 0.3886, 0.6129, 0.7497], ["O", 0.031, 0.6858, 0.688], ["O", 0.7579, 0.7158, 0.4674], ["O", 0.5292, 0.0415, 0.452], ["O", 0.8807, 0.7854, 0.5406], ["O", 0.6235, 0.6236, 0.9834], ["O", 0.025, 0.4287, 0.5531], ["Al", 0.1669, 0.2437, 0.8267], ["O", 0.5673, 0.1159, 0.5324], ["O", 0.6315, 0.6317, 0.4138], ["O", 0.7306, 0.8896, 0.682], ["O", 0.1713, 0.2622, 0.7708], ["O", 0.6196, 0.7695, 0.5427], ["O", 0.1231, 0.1314, 0.9935], ["Al", 0.0063, 0.6773, 0.9088], ["Ge", 0.0247, 0.2998, 0.6424], ["Al", 0.2337, 0.4969, 0.6512], ["O", 0.8681, 0.265, 0.7977], ["O", 0.8531, 0.859, 0.4171], ["Al", 0.5414, 0.8178, 0.8139], ["O", 0.5229, 0.7705, 0.8712], ["Ge", 0.1206, 0.5275, 0.8361], ["Al", 0.4593, 0.0734, 0.7103], ["O", 0.0701, 0.1945, 0.5181], ["O", 0.7442, 0.3458, 0.7237], ["Ge", 0.154, 0.6127, 0.4842], ["O", 0.2933, 0.5435, 0.4877], ["O", 0.9413, 0.9331, 0.8145], ["O", 0.2435, 0.5325, 0.9539], ["Al", 0.3575, 0.7122, 0.6123], ["Al", 0.9117, 0.4004, 0.9325], ["Al", 0.3625, 0.4602, 0.5759], ["O", 0.6761, 0.6046, 0.7191], ["Al", 0.7573, 0.4027, 0.614], ["Ge", 0.8435, 0.3833, 0.7642], ["O", 0.7699, 0.1112, 0.8587], ["O", 0.636, 0.3662, 0.6494], ["O", 0.3717, 0.8715, 0.4266], ["O", 0.3411, 0.9561, 0.8812], ["Al", 0.5754, 0.9384, 0.5474], ["O", 0.5169, 0.9961, 0.8219], ["O", 0.5112, 0.8259, 0.9577], ["Ge", 0.2921, 0.6104, 0.9097], ["Al", 0.6408, 0.0924, 0.4846], ["O", 0.186, 0.621, 0.8006], ["O", 0.9769, 0.0018, 0.4652], ["O", 0.1753, 0.736, 0.4502], ["O", 0.162, 0.1267, 0.4381], ["O", 0.336, 0.0654, 0.7472], ["Ge", 0.68, 0.4644, 0.6945], ["O", 0.3104, 0.1596, 0.8242], ["O", 0.8761, 0.3712, 0.4291], ["O", 0.7, 0.9528, 0.5068], ["O", 0.9828, 0.4325, 0.7429], ["O", 0.4157, 0.5443, 0.8854], ["O", 0.0858, 0.9105, 0.8863], ["O", 0.482, 0.2085, 0.6121], ["Ge", 0.7506, 0.7981, 0.5115], ["Ge", 0.3848, 0.4635, 0.7344], ["Ge", 0.1719, 0.759, 0.6891], ["O", 0.7348, 0.0797, 0.9624], ["Ge", 0.4767, 0.3167, 0.6546], ["O", 0.889, 0.715, 0.8721], ["O", 0.1868, 0.9697, 0.807], ["Al", 0.3795, 0.4091, 0.4926], ["O", 0.2408, 0.4369, 0.7064], ["Ge", 0.8846, 0.7812, 0.5945], ["O", 0.7274, 0.2019, 0.4602], ["O", 0.3113, 0.7646, 0.9206], ["Ge", 0.1667, 0.9858, 0.749], ["O", 0.2737, 0.3552, 0.5419], ["O", 0.1299, 0.2538, 0.605], ["O", 0.4825, 0.4118, 0.5378], ["O", 0.4993, 0.1596, 0.9713], ["O", 0.5045, 0.9399, 0.6823], ["Al", 0.2199, 0.9013, 0.9131], ["O", 0.8502, 0.3339, 0.8871], ["O", 0.7519, 0.4371, 0.9518], ["O", 0.9793, 0.8971, 0.6099], ["O", 0.9635, 0.5434, 0.9308], ["O", 0.753, 0.4927, 0.7912], ["Al", 0.6009, 0.6715, 0.5884], ["O", 0.5748, 0.0038, 0.9031], ["Al", 0.8204, 0.5674, 0.8358], ["O", 0.2216, 0.5454, 0.5957], ["O", 0.6869, 0.527, 0.5817], ["O", 0.217, 0.8029, 0.7389], ["O", 0.4105, 0.3474, 0.7691], ["Al", 0.079, 0.5702, 0.5705], ["O", 0.38, 0.3691, 0.9898], ["Ge", 0.6431, 0.0221, 0.8542], ["O", 0.7012, 0.8762, 0.8387], ["O", 0.423, 0.9131, 0.5398], ["O", 0.0402, 0.1568, 0.8472], ["Al", 0.4619, 0.8686, 0.908], ["O", 0.0988, 0.6678, 0.5293], ["O", 0.8796, 0.3003, 0.6232], ["Al", 0.5444, 0.6131, 0.8617], ["O", 0.5699, 0.6493, 0.8102], ["O", 0.0677, 0.241, 0.689], ["Al", 0.6088, 0.135, 0.9342], ["Al", 0.2958, 0.7132, 0.7772], ["O", 0.2014, 0.9556, 0.5033], ["O", 0.8068, 0.5123, 0.6571], ["O", 0.6053, 0.266, 0.905], ["Al", 0.6809, 0.6455, 0.77], ["O", 0.2789, 0.6604, 0.6607], ["O", 0.8165, 0.6982, 0.7995], ["Ge", 0.6031, 0.1663, 0.5823], ["Ge", 0.8507, 0.8196, 0.8323], ["Al", 0.6969, 0.3885, 0.8998], ["O", 0.1478, 0.6221, 0.8824], ["O", 0.6988, 0.2933, 0.5731], ["Al", 0.3305, 0.2114, 0.773], ["O", 0.1993, 0.0348, 0.5838], ["O", 0.7338, 0.7681, 0.6128], ["O", 0.5962, 0.0663, 0.7401], ["O", 0.2437, 0.8098, 0.5886], ["Ge", 0.6336, 0.921, 0.7223], ["Al", 0.6196, 0.8855, 0.6413], ["O", 0.5029, 0.4613, 0.4589], ["O", 0.4216, 0.2136, 0.69], ["Al", 0.0639, 0.9912, 0.8419]]}, "definitions": "The barrier for holes is the channel's valence edge less the insulator's, and that for electrons is the insulator's conduction edge less the channel's. By our own rule, the glass's valence edge passes over one filled level for every 20 anions, which in oxides usually puts it 0.2 to 0.7 eV under the highest, and with nitrogen can put it further. Its conduction edge passes over up to as many empty levels that are spread over fewer than ten atoms.", "run_times": ["r²SCAN and HSE06 on the channel's crystal in our DFT code (8 atoms): 26 s on 16 vCPUs (Intel Xeon).", "melt, quench and vibrations of the glass with PET-MAD, 6 runs (116 atoms): 2,377 to 3,209 s each on 4 vCPUs (AMD EPYC).", "r²SCAN relaxation of the glass in our DFT code, 6 runs (116 atoms): 170 to 387 s each on 16 vCPUs (AMD EPYC, Intel Xeon).", "levels of the glass in our DFT code, once with HSE06 and twice with dielectric-dependent PBE0, 6 runs (116 atoms): 204 to 743 s each on 16 vCPUs (AMD EPYC, Intel Xeon).", "melt and quench of the insulator on the channel with PET-MAD, 10 runs (239 atoms): 960 to 1,611 s each on 16 vCPUs (AMD EPYC, Intel Xeon).", "r²SCAN relaxation of the stack in our DFT code, 10 runs (239 atoms): 114 to 438 s each on 16 vCPUs (AMD EPYC, Intel Xeon)."]}